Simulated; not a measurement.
{"formula": "K4NaF6", "space_group": "R-3c", "property": "electric field gradients and quadrupole couplings", "method": {"name": "r²SCAN", "program": "dft", "known_error": "In our tests on 74 crystals, none a known magnet or with a U, 83 quadrupole couplings lay typically 10% from the measured ones, but small ones can be far off, and in four salts with nearly degenerate d orbitals Fe's Mössbauer splittings were mostly 1.6 to 3 times too large."}, "notes": ["The gradients are for atoms at rest. Vzz is the tensor's principal value of largest size. A coupling is the size of eQVzz/h, for the isotope's tabulated quadrupole moment Q (Stone, IAEA, INDC(NDS)-0833, 2021). A site's number counts its element's sites in the structure's order.", "The gradients are those of the magnetic state, whose order, uneven filling of the orbitals or slight distortion can give a site a gradient or an asymmetry that the structure's symmetry forbids. Where it makes a site's atoms differ, the largest is given. An NQR line leaves out the hyperfine field of that order, which would split it.", "The remaining notes are on the crystal's structure and ground state.", "r²SCAN can give a metal moments that are too large, or that the real one lacks, and can choose the wrong order."], "caution": "Some of these results are doubtful; see the notes after them.", "structure": {"cell": {"a": 10.004, "c": 12.887}, "sites": [["K", "6a", 0, 0, 0.25], ["K", "18e", 0.3714, 0, 0.25], ["Na", "6b", 0, 0, 0], ["F", "36f", 0.0199, 0.1902, 0.3954]], "relaxed_in": "r²SCAN", "starting_structure": "a calculated one from the Alexandria database"}, "values": {"sites": {"K1": {"Vzz_1e21_V_per_m2": -3.7, "asymmetry": 0.0, "isotope": "39K", "quadrupole_coupling_size_MHz": 5.39, "highest_NQR_line_MHz": 2.7}, "K2": {"Vzz_1e21_V_per_m2": 0.9, "asymmetry": 0.38, "isotope": "39K", "quadrupole_coupling_size_MHz": 1.32, "highest_NQR_line_MHz": 0.675}, "Na": {"Vzz_1e21_V_per_m2": -0.13, "asymmetry": 0.0, "Vzz_axis": "along c", "isotope": "23Na", "quadrupole_coupling_size_MHz": 0.328, "highest_NQR_line_MHz": 0.164}, "F": {"Vzz_1e21_V_per_m2": 7.31, "asymmetry": 0.08}}}, "ground_state": {"method": "r²SCAN", "program": "dft", "energy_above_hull_meV_per_atom": 49, "magnetic_order": "ferromagnetic", "kind_of_order_is_decided_in_this_method": false}, "notes_on_the_results": {"notes": ["At K1, K2 and F, a coarser mesh of k-points may change the gradient by up to a quarter, or by 0.04 × 10²¹ V/m² where it is small.", "The remaining notes are on the crystal's structure and ground state.", "The magnetic order is undecided, since the lowest states are too close to rank with confidence.", "The ground state's Fermi level lies less than 0.1 eV below a gap of about 7.1 eV, with 2 holes between them for every 22 atoms. The crystal's carriers and moments are those of holes in its anions' p bands. A functional without exact exchange spreads such holes too far, and so can a hybrid on the same symmetric structure. A real crystal would probably trap them, on single anions or in bonds between two, and not be a magnetic metal."]}, "run_times": {"this_property": ["r²SCAN single point with electric field gradients, 2 runs (22 atoms, spin-polarised): 34 s (9×9×9 k-mesh) and 48 s (256 k-points) on 16 vCPUs."]}}